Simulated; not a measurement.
{"material": "amorphous Y₀.₇Sr₀.₃O₁.₃₅ on 4H-SiC", "family": "amorphous insulators on GaN and silicon carbide", "design": {"channel": "4H-SiC", "host": "Y", "guest": "Sr", "share": 0.3, "nitrogen": 0}, "what": "one periodic stack of partly crystallised Y₀.₇Sr₀.₃O₁.₃₅ and 4H-SiC(0001), with two interfaces", "formula": "Sr12Y28C120H24O66Si120", "method": "Quenched from the melt with the learned potential PET-MAD, and partly relaxed in r²SCAN with the channel's inner planes held. The barriers use this stack's line-up, HSE06 edges for the channel, and dielectric-dependent PBE0 edges for the vibrating glass. The channel is two mirrored halves, whose backs are capped with hydrogen and face each other across a gap.", "check_against_measurements": {"summary": "Barriers for holes were compared with 18 photoemission values from three groups, mostly of simple oxides on GaN. A change of insulator within one group's values was 0.63 eV off, against 1.03 eV for predicting no change, but among the metal oxides alone it was hardly better than predicting no change. Barriers for electrons failed the same check (1.6 eV off, no better than no change), and oxynitrides, the interface's own dipole and the other properties are unchecked.", "properties": {"barrier for holes": {"bar": "missed, with an error in a change of 0.63 eV, where 0.5 was allowed and predicting no change gives 1.03", "least_change_taken_as_resolved": "0.65 eV"}}, "failed": {"barrier for electrons": "an error in a change of 1.63 eV, against a bar of 0.50 and 1.60 for predicting no change"}}, "known_limit": "Against 12 measured cases on GaN and SiC, ten of this method's conduction edges were within about 0.8 eV, as often high as low. MgO's was about 3 eV too low, and that of an oxide of Al and Ti 1.5 eV too high. So a change in the barrier for electrons between insulators was no better than predicting none.", "caveats": ["By our own rule, a cell is partly crystallised if its cations' strongest Bragg peak is over half a perfect crystal's. Glassy ones have 0.15 to 0.4 of it, and some lie between.", "The hybrid's gaps of these glasses can miss those of real films by about 2 eV either way. Silica's is 9.9 eV against a measured 8.9 (Afanas'ev and Stesmans, 2000), and MgO's barriers on GaN are 2.3 eV for holes and 0.1 for electrons, against a measured 1.2 and 2.8 (Supardan and colleagues, 2019)."], "quench_ps": 13.8, "partly_crystallised": true, "strongest_bragg_peak_of_the_cations": 0.66, "barriers_ev": {"electrons": -0.253, "holes": 2.481}, "r2scan_gap_at_one_k_point_ev": 1.772, "largest_force_left_ev_angstrom": 0.046, "structure_from_learned_potential": {"lattice_angstrom": [[9.228, 5.328, 0.0], [-9.228, 5.328, 0.0], [0.0, 0.0, 48.464]], "sites_fractional": [["Si", 0.9981, 0.5008, 0.5665], ["Si", 0.1679, 0.837, 0.566], ["Si", 0.0027, 0.0006, 0.5663], ["Si", 0.1626, 0.3345, 0.5666], ["Si", 0.3289, 0.6632, 0.5647], ["Si", 0.3344, 0.1658, 0.5644], ["Si", 0.4992, 0.4973, 0.5638], ["Si", 0.6674, 0.8312, 0.5661], ["Si", 0.499, 0.9967, 0.5663], ["Si", 0.6643, 0.3327, 0.5662], ["Si", 0.8344, 0.6661, 0.5654], ["Si", 0.8317, 0.1627, 0.5661], ["C", 0.164, 0.6671, 0.5528], ["C", 0.3349, 0.9995, 0.5524], ["C", 0.1672, 0.169, 0.5531], ["C", 0.3305, 0.4976, 0.5523], ["C", 0.4998, 0.8309, 0.5531], ["C", 0.4998, 0.3314, 0.5516], ["C", 0.6672, 0.6663, 0.5526], ["C", 0.8334, 0.998, 0.553], ["C", 0.6654, 0.1645, 0.5534], ["C", 0.8321, 0.4986, 0.5527], ["C", 0.0006, 0.8339, 0.5525], ["C", 0.997, 0.3328, 0.5534], ["Si", 0.1657, 0.6667, 0.5137], ["Si", 0.3337, 0.9997, 0.5135], ["Si", 0.1666, 0.1674, 0.5139], ["Si", 0.3323, 0.4991, 0.5134], ["Si", 0.5002, 0.8332, 0.5138], ["Si", 0.5001, 0.3328, 0.5132], ["Si", 0.6671, 0.6671, 0.5135], ["Si", 0.8332, 0.9995, 0.5139], ["Si", 0.6663, 0.1662, 0.514], ["Si", 0.8332, 0.4996, 0.5138], ["Si", 0.0002, 0.8335, 0.5137], ["Si", 0.9994, 0.3333, 0.514], ["C", 0.1667, 0.5, 0.5006], ["C", 0.3333, 0.8333, 0.5006], ["C", 0.1667, 1.0, 0.5006], ["C", 0.3333, 0.3333, 0.5006], ["C", 0.5, 0.6667, 0.5006], ["C", 0.5, 0.1667, 0.5006], ["C", 0.6667, 0.5, 0.5006], ["C", 0.8333, 0.8333, 0.5006], ["C", 0.6667, 1.0, 0.5006], ["C", 0.8333, 0.3333, 0.5006], ["C", 0.0, 0.6667, 0.5006], ["C", 0.0, 0.1667, 0.5006], ["Si", 0.1667, 0.5, 0.4616], ["Si", 0.3333, 0.8333, 0.4616], ["Si", 0.1667, 1.0, 0.4616], ["Si", 0.3333, 0.3333, 0.4616], ["Si", 0.5, 0.6667, 0.4616], ["Si", 0.5, 0.1667, 0.4616], ["Si", 0.6667, 0.5, 0.4616], ["Si", 0.8333, 0.8333, 0.4616], ["Si", 0.6667, 1.0, 0.4616], ["Si", 0.8333, 0.3333, 0.4616], ["Si", 0.0, 0.6667, 0.4616], ["Si", 0.0, 0.1667, 0.4616], ["C", 0.1667, 0.6667, 0.4485], ["C", 0.3333, 0.0, 0.4485], ["C", 0.1667, 0.1667, 0.4485], ["C", 0.3333, 0.5, 0.4485], ["C", 0.5, 0.8333, 0.4485], ["C", 0.5, 0.3333, 0.4485], ["C", 0.6667, 0.6667, 0.4485], ["C", 0.8333, 0.0, 0.4485], ["C", 0.6667, 0.1667, 0.4485], ["C", 0.8333, 0.5, 0.4485], ["C", 0.0, 0.8333, 0.4485], ["C", 0.0, 0.3333, 0.4485], ["Si", 0.1667, 0.6667, 0.4096], ["Si", 0.3333, 0.0, 0.4096], ["Si", 0.1667, 0.1667, 0.4096], ["Si", 0.3333, 0.5, 0.4096], ["Si", 0.5, 0.8333, 0.4096], ["Si", 0.5, 0.3333, 0.4096], ["Si", 0.6667, 0.6667, 0.4096], ["Si", 0.8333, 0.0, 0.4096], ["Si", 0.6667, 0.1667, 0.4096], ["Si", 0.8333, 0.5, 0.4096], ["Si", 0.0, 0.8333, 0.4096], ["Si", 0.0, 0.3333, 0.4096], ["C", 1.0, 0.5, 0.3967], ["C", 0.1667, 0.8333, 0.3967], ["C", 0.0, 0.0, 0.3967], ["C", 0.1667, 0.3333, 0.3967], ["C", 0.3333, 0.6667, 0.3967], ["C", 0.3333, 0.1667, 0.3967], ["C", 0.5, 0.5, 0.3967], ["C", 0.6667, 0.8333, 0.3967], ["C", 0.5, 1.0, 0.3967], ["C", 0.6667, 0.3333, 0.3967], ["C", 0.8333, 0.6667, 0.3967], ["C", 0.8333, 0.1667, 0.3967], ["Si", 1.0, 0.5, 0.3576], ["Si", 0.1667, 0.8333, 0.3576], ["Si", 0.0, 0.0, 0.3576], ["Si", 0.1667, 0.3333, 0.3576], ["Si", 0.3333, 0.6667, 0.3576], ["Si", 0.3333, 0.1667, 0.3576], ["Si", 0.5, 0.5, 0.3576], ["Si", 0.6667, 0.8333, 0.3576], ["Si", 0.5, 1.0, 0.3576], ["Si", 0.6667, 0.3333, 0.3576], ["Si", 0.8333, 0.6667, 0.3576], ["Si", 0.8333, 0.1667, 0.3576], ["C", 0.1667, 0.6667, 0.3446], ["C", 0.3333, 0.0, 0.3446], ["C", 0.1667, 0.1667, 0.3446], ["C", 0.3333, 0.5, 0.3446], ["C", 0.5, 0.8333, 0.3446], ["C", 0.5, 0.3333, 0.3446], ["C", 0.6667, 0.6667, 0.3446], ["C", 0.8333, 0.0, 0.3446], ["C", 0.6667, 0.1667, 0.3446], ["C", 0.8333, 0.5, 0.3446], ["C", 0.0, 0.8333, 0.3446], ["C", 0.0, 0.3333, 0.3446], ["H", 0.1667, 0.6667, 0.3226], ["H", 0.3333, 0.0, 0.3226], ["H", 0.1667, 0.1667, 0.3226], ["H", 0.3333, 0.5, 0.3226], ["H", 0.5, 0.8333, 0.3226], ["H", 0.5, 0.3333, 0.3226], ["H", 0.6667, 0.6667, 0.3226], ["H", 0.8333, 0.0, 0.3226], ["H", 0.6667, 0.1667, 0.3226], ["H", 0.8333, 0.5, 0.3226], ["H", 0.0, 0.8333, 0.3226], ["H", 0.0, 0.3333, 0.3226], ["Si", 0.9985, 0.5012, 0.9982], ["Si", 0.1695, 0.8366, 0.0086], ["Si", 0.0025, 0.0056, 0.9995], ["Si", 0.1709, 0.3385, 0.9987], ["Si", 0.3421, 0.6713, 0.001], ["Si", 0.3344, 0.1717, 0.9991], ["Si", 0.5077, 0.5061, 0.9984], ["Si", 0.6704, 0.8387, 0.999], ["Si", 0.5015, 0.0066, 0.0001], ["Si", 0.6668, 0.3374, 0.9986], ["Si", 0.8427, 0.671, 0.9985], ["Si", 0.8331, 0.1713, 0.9981], ["C", 0.1689, 0.6675, 0.0125], ["C", 0.335, 0.0054, 0.0137], ["C", 0.1684, 0.1715, 0.0126], ["C", 0.3376, 0.5025, 0.0127], ["C", 0.5041, 0.8395, 0.0133], ["C", 0.5007, 0.3364, 0.0125], ["C", 0.6736, 0.672, 0.0119], ["C", 0.8358, 0.0051, 0.0123], ["C", 0.6684, 0.1711, 0.0126], ["C", 0.8358, 0.5028, 0.0125], ["C", 0.0033, 0.839, 0.0136], ["C", 0.0028, 0.337, 0.0117], ["Si", 0.1665, 0.6654, 0.0525], ["Si", 0.3344, 0.0021, 0.053], ["Si", 0.1669, 0.1683, 0.0516], ["Si", 0.3344, 0.4998, 0.0516], ["Si", 0.5017, 0.8346, 0.0519], ["Si", 0.5002, 0.3344, 0.0514], ["Si", 0.6677, 0.6671, 0.0511], ["Si", 0.8335, 0.0013, 0.0514], ["Si", 0.6677, 0.1676, 0.0514], ["Si", 0.8331, 0.4998, 0.0514], ["Si", 0.9993, 0.8342, 0.0528], ["Si", 1.0, 0.3334, 0.0511], ["C", 0.1667, 0.5, 0.0648], ["C", 0.3333, 0.8333, 0.0648], ["C", 0.1667, 1.0, 0.0648], ["C", 0.3333, 0.3333, 0.0648], ["C", 0.5, 0.6667, 0.0648], ["C", 0.5, 0.1667, 0.0648], ["C", 0.6667, 0.5, 0.0648], ["C", 0.8333, 0.8333, 0.0648], ["C", 0.6667, 1.0, 0.0648], ["C", 0.8333, 0.3333, 0.0648], ["C", 0.0, 0.6667, 0.0648], ["C", 0.0, 0.1667, 0.0648], ["Si", 0.1667, 0.5, 0.1039], ["Si", 0.3333, 0.8333, 0.1039], ["Si", 0.1667, 1.0, 0.1039], ["Si", 0.3333, 0.3333, 0.1039], ["Si", 0.5, 0.6667, 0.1039], ["Si", 0.5, 0.1667, 0.1039], ["Si", 0.6667, 0.5, 0.1039], ["Si", 0.8333, 0.8333, 0.1039], ["Si", 0.6667, 1.0, 0.1039], ["Si", 0.8333, 0.3333, 0.1039], ["Si", 0.0, 0.6667, 0.1039], ["Si", 0.0, 0.1667, 0.1039], ["C", 0.1667, 0.6667, 0.1169], ["C", 0.3333, 0.0, 0.1169], ["C", 0.1667, 0.1667, 0.1169], ["C", 0.3333, 0.5, 0.1169], ["C", 0.5, 0.8333, 0.1169], ["C", 0.5, 0.3333, 0.1169], ["C", 0.6667, 0.6667, 0.1169], ["C", 0.8333, 0.0, 0.1169], ["C", 0.6667, 0.1667, 0.1169], ["C", 0.8333, 0.5, 0.1169], ["C", 0.0, 0.8333, 0.1169], ["C", 0.0, 0.3333, 0.1169], ["Si", 0.1667, 0.6667, 0.1559], ["Si", 0.3333, 0.0, 0.1559], ["Si", 0.1667, 0.1667, 0.1559], ["Si", 0.3333, 0.5, 0.1559], ["Si", 0.5, 0.8333, 0.1559], ["Si", 0.5, 0.3333, 0.1559], ["Si", 0.6667, 0.6667, 0.1559], ["Si", 0.8333, 0.0, 0.1559], ["Si", 0.6667, 0.1667, 0.1559], ["Si", 0.8333, 0.5, 0.1559], ["Si", 0.0, 0.8333, 0.1559], ["Si", 0.0, 0.3333, 0.1559], ["C", 1.0, 0.5, 0.1687], ["C", 0.1667, 0.8333, 0.1687], ["C", 0.0, 0.0, 0.1687], ["C", 0.1667, 0.3333, 0.1687], ["C", 0.3333, 0.6667, 0.1687], ["C", 0.3333, 0.1667, 0.1687], ["C", 0.5, 0.5, 0.1687], ["C", 0.6667, 0.8333, 0.1687], ["C", 0.5, 1.0, 0.1687], ["C", 0.6667, 0.3333, 0.1687], ["C", 0.8333, 0.6667, 0.1687], ["C", 0.8333, 0.1667, 0.1687], ["Si", 1.0, 0.5, 0.2078], ["Si", 0.1667, 0.8333, 0.2078], ["Si", 0.0, 0.0, 0.2078], ["Si", 0.1667, 0.3333, 0.2078], ["Si", 0.3333, 0.6667, 0.2078], ["Si", 0.3333, 0.1667, 0.2078], ["Si", 0.5, 0.5, 0.2078], ["Si", 0.6667, 0.8333, 0.2078], ["Si", 0.5, 1.0, 0.2078], ["Si", 0.6667, 0.3333, 0.2078], ["Si", 0.8333, 0.6667, 0.2078], ["Si", 0.8333, 0.1667, 0.2078], ["C", 0.1667, 0.6667, 0.2208], ["C", 0.3333, 0.0, 0.2208], ["C", 0.1667, 0.1667, 0.2208], ["C", 0.3333, 0.5, 0.2208], ["C", 0.5, 0.8333, 0.2208], ["C", 0.5, 0.3333, 0.2208], ["C", 0.6667, 0.6667, 0.2208], ["C", 0.8333, 0.0, 0.2208], ["C", 0.6667, 0.1667, 0.2208], ["C", 0.8333, 0.5, 0.2208], ["C", 0.0, 0.8333, 0.2208], ["C", 0.0, 0.3333, 0.2208], ["H", 0.1667, 0.6667, 0.2429], ["H", 0.3333, 0.0, 0.2429], ["H", 0.1667, 0.1667, 0.2429], ["H", 0.3333, 0.5, 0.2429], ["H", 0.5, 0.8333, 0.2429], ["H", 0.5, 0.3333, 0.2429], ["H", 0.6667, 0.6667, 0.2429], ["H", 0.8333, 0.0, 0.2429], ["H", 0.6667, 0.1667, 0.2429], ["H", 0.8333, 0.5, 0.2429], ["H", 0.0, 0.8333, 0.2429], ["H", 0.0, 0.3333, 0.2429], ["O", 0.0045, 0.3625, 0.9138], ["Y", 0.8593, 0.9955, 0.6294], ["O", 0.4572, 0.2921, 0.7222], ["O", 0.6743, 0.6247, 0.853], ["O", 0.3385, 0.1648, 0.5984], ["O", 0.0497, 0.6827, 0.8086], ["O", 0.7045, 0.2176, 0.8293], ["Sr", 0.3465, 0.0542, 0.7421], ["O", 0.4925, 0.9838, 0.6005], ["O", 0.1853, 0.1584, 0.9144], ["O", 0.6623, 0.3316, 0.5997], ["O", 0.9567, 0.8866, 0.8391], ["O", 0.2199, 0.6982, 0.7453], ["O", 0.1054, 0.8632, 0.8853], ["Y", 0.7888, 0.2899, 0.628], ["Y", 0.5801, 0.0034, 0.8076], ["Y", 0.7987, 0.3678, 0.9313], ["Y", 0.9814, 0.1474, 0.937], ["Y", 0.0971, 0.4231, 0.8721], ["O", 0.6371, 0.5409, 0.6839], ["O", 0.5138, 0.5104, 0.9648], ["O", 0.3462, 0.505, 0.9074], ["Sr", 0.1601, 0.9259, 0.9393], ["O", 0.009, 0.0065, 0.5997], ["O", 0.4339, 0.5851, 0.7354], ["Sr", 0.618, 0.5315, 0.7464], ["O", 0.787, 0.5421, 0.9045], ["Y", 0.7732, 0.1931, 0.7513], ["O", 0.7259, 0.2397, 0.7067], ["O", 0.879, 0.6916, 0.9662], ["Y", 0.4968, 0.8625, 0.9412], ["O", 0.9401, 0.4884, 0.6537], ["O", 0.8923, 0.7704, 0.7247], ["O", 0.2693, 0.7725, 0.9235], ["Y", 0.3312, 0.3337, 0.6228], ["Sr", 0.6506, 0.3473, 0.8657], ["O", 0.1723, 0.495, 0.6818], ["O", 0.8771, 0.1682, 0.6588], ["Y", 0.6385, 0.0165, 0.6867], ["O", 0.9358, 0.49, 0.8573], ["Sr", 0.9876, 0.6736, 0.7596], ["O", 0.9981, 0.5041, 0.6008], ["O", 0.2938, 0.6363, 0.8575], ["O", 0.5408, 0.0476, 0.764], ["Y", 0.7406, 0.7942, 0.8199], ["Y", 0.0063, 0.7106, 0.6284], ["O", 0.0171, 0.21, 0.8605], ["Y", 0.4713, 0.8053, 0.7459], ["Y", 0.7737, 0.7761, 0.6905], ["O", 0.3249, 0.1632, 0.9658], ["Sr", 0.2031, 0.7262, 0.6951], ["O", 0.3765, 0.2297, 0.6571], ["O", 0.5825, 0.1368, 0.6536], ["O", 0.9068, 0.8205, 0.6526], ["O", 0.2668, 0.7858, 0.6461], ["Y", 0.1663, 0.5215, 0.6332], ["O", 0.6677, 0.8294, 0.6007], ["O", 0.5534, 0.8476, 0.8988], ["Sr", 0.3688, 0.4536, 0.6924], ["O", 0.8391, 0.6652, 0.599], ["Y", 0.9071, 0.4133, 0.8127], ["O", 0.9878, 0.2563, 0.7309], ["O", 0.8342, 0.1781, 0.9643], ["Y", 0.9101, 0.6757, 0.8695], ["Y", 0.056, 0.0444, 0.8779], ["O", 0.831, 0.1543, 0.6002], ["O", 0.1783, 0.3426, 0.9639], ["O", 0.481, 0.0094, 0.9673], ["Y", 0.1326, 0.9096, 0.8123], ["O", 0.4984, 0.4868, 0.597], ["Sr", 0.7492, 0.0724, 0.8753], ["O", 0.6565, 0.2057, 0.9007], ["O", 0.4597, 0.7652, 0.7902], ["O", 0.7867, 0.0297, 0.7821], ["O", 0.6156, 0.873, 0.8413], ["O", 0.109, 0.9632, 0.7704], ["Y", 0.8875, 0.9344, 0.7551], ["O", 0.318, 0.6546, 0.5982], ["Y", 0.3557, 0.3404, 0.9375], ["Y", 0.3693, 0.0387, 0.6304], ["O", 0.1587, 0.3442, 0.6011], ["O", 0.664, 0.843, 0.9655], ["O", 0.0052, 0.5057, 0.9647], ["O", 0.8794, 0.9745, 0.9057], ["O", 0.3863, 0.5474, 0.6434], ["Y", 0.2659, 0.6822, 0.8145], ["O", 0.7145, 0.9166, 0.7205], ["O", 0.1733, 0.8515, 0.5997], ["O", 0.3386, 0.9241, 0.825], ["O", 0.6664, 0.3434, 0.9657], ["O", 0.0049, 0.003, 0.9661], ["Y", 0.1871, 0.5493, 0.9369], ["O", 0.6544, 0.8564, 0.658], ["O", 0.775, 0.7328, 0.7787], ["O", 0.3497, 0.6723, 0.9677], ["Sr", 0.7345, 0.7111, 0.9344], ["Y", 0.57, 0.303, 0.6858], ["Y", 0.4762, 0.7977, 0.6272], ["O", 0.8461, 0.4065, 0.7691], ["Sr", 0.6548, 0.6193, 0.6324], ["O", 0.4324, 0.9225, 0.7076], ["Y", 0.9554, 0.33, 0.6908], ["Sr", 0.3387, 0.8746, 0.8779], ["O", 0.121, 0.4525, 0.8055], ["Y", 0.4982, 0.6673, 0.8739], ["Sr", 0.181, 0.4535, 0.757]]}, "structure_after_r2scan": {"lattice_angstrom": [[9.228, 5.328, 0.0], [-9.228, 5.328, 0.0], [0.0, 0.0, 48.464]], "sites_fractional": [["Si", 0.9967, 0.4989, 0.5662], ["Si", 0.1653, 0.8339, 0.5657], ["Si", 0.0015, 0.9987, 0.5664], ["Si", 0.1612, 0.332, 0.566], ["Si", 0.3271, 0.6604, 0.5644], ["Si", 0.3333, 0.1631, 0.564], ["Si", 0.4966, 0.4942, 0.5635], ["Si", 0.6649, 0.8282, 0.5659], ["Si", 0.497, 0.9942, 0.5661], ["Si", 0.6633, 0.3315, 0.5662], ["Si", 0.8322, 0.6641, 0.565], ["Si", 0.8303, 0.1601, 0.5661], ["C", 0.1629, 0.6652, 0.5526], ["C", 0.3329, 0.9967, 0.5523], ["C", 0.166, 0.1667, 0.5531], ["C", 0.3291, 0.4956, 0.552], ["C", 0.4981, 0.8289, 0.5531], ["C", 0.4988, 0.3293, 0.5515], ["C", 0.6649, 0.6636, 0.5525], ["C", 0.832, 0.9957, 0.5531], ["C", 0.6642, 0.1629, 0.5537], ["C", 0.8308, 0.497, 0.5527], ["C", 0.9989, 0.8321, 0.5525], ["C", 0.9954, 0.3306, 0.5534], ["Si", 0.1654, 0.6664, 0.5137], ["Si", 0.3334, 0.9992, 0.5134], ["Si", 0.1664, 0.167, 0.5138], ["Si", 0.3321, 0.4987, 0.5133], ["Si", 0.4999, 0.8327, 0.5137], ["Si", 0.5001, 0.3324, 0.5131], ["Si", 0.6666, 0.6665, 0.5135], ["Si", 0.833, 0.999, 0.5139], ["Si", 0.6661, 0.166, 0.5141], ["Si", 0.833, 0.4993, 0.5137], ["Si", 0.9999, 0.8332, 0.5137], ["Si", 0.9991, 0.3329, 0.5139], ["C", 0.1667, 0.5, 0.5006], ["C", 0.3333, 0.8333, 0.5006], ["C", 0.1667, 1.0, 0.5006], ["C", 0.3333, 0.3333, 0.5006], ["C", 0.5, 0.6667, 0.5006], ["C", 0.5, 0.1667, 0.5006], ["C", 0.6667, 0.5, 0.5006], ["C", 0.8333, 0.8333, 0.5006], ["C", 0.6667, 1.0, 0.5006], ["C", 0.8333, 0.3333, 0.5006], ["C", 0.0, 0.6667, 0.5006], ["C", 0.0, 0.1667, 0.5006], ["Si", 0.1667, 0.5, 0.4616], ["Si", 0.3333, 0.8333, 0.4616], ["Si", 0.1667, 1.0, 0.4616], ["Si", 0.3333, 0.3333, 0.4616], ["Si", 0.5, 0.6667, 0.4616], ["Si", 0.5, 0.1667, 0.4616], ["Si", 0.6667, 0.5, 0.4616], ["Si", 0.8333, 0.8333, 0.4616], ["Si", 0.6667, 1.0, 0.4616], ["Si", 0.8333, 0.3333, 0.4616], ["Si", 0.0, 0.6667, 0.4616], ["Si", 0.0, 0.1667, 0.4616], ["C", 0.1667, 0.6667, 0.4485], ["C", 0.3333, 0.0, 0.4485], ["C", 0.1667, 0.1667, 0.4485], ["C", 0.3333, 0.5, 0.4485], ["C", 0.5, 0.8333, 0.4485], ["C", 0.5, 0.3333, 0.4485], ["C", 0.6667, 0.6667, 0.4485], ["C", 0.8333, 0.0, 0.4485], ["C", 0.6667, 0.1667, 0.4485], ["C", 0.8333, 0.5, 0.4485], ["C", 0.0, 0.8333, 0.4485], ["C", 0.0, 0.3333, 0.4485], ["Si", 0.1667, 0.6667, 0.4096], ["Si", 0.3333, 0.0, 0.4096], ["Si", 0.1667, 0.1667, 0.4096], ["Si", 0.3333, 0.5, 0.4096], ["Si", 0.5, 0.8333, 0.4096], ["Si", 0.5, 0.3333, 0.4096], ["Si", 0.6667, 0.6667, 0.4096], ["Si", 0.8333, 0.0, 0.4096], ["Si", 0.6667, 0.1667, 0.4096], ["Si", 0.8333, 0.5, 0.4096], ["Si", 0.0, 0.8333, 0.4096], ["Si", 0.0, 0.3333, 0.4096], ["C", 1.0, 0.5, 0.3967], ["C", 0.1667, 0.8333, 0.3967], ["C", 0.0, 0.0, 0.3967], ["C", 0.1667, 0.3333, 0.3967], ["C", 0.3333, 0.6667, 0.3967], ["C", 0.3333, 0.1667, 0.3967], ["C", 0.5, 0.5, 0.3967], ["C", 0.6667, 0.8333, 0.3967], ["C", 0.5, 1.0, 0.3967], ["C", 0.6667, 0.3333, 0.3967], ["C", 0.8333, 0.6667, 0.3967], ["C", 0.8333, 0.1667, 0.3967], ["Si", 1.0, 0.5, 0.3576], ["Si", 0.1667, 0.8333, 0.3576], ["Si", 0.0, 0.0, 0.3576], ["Si", 0.1667, 0.3333, 0.3576], ["Si", 0.3333, 0.6667, 0.3576], ["Si", 0.3333, 0.1667, 0.3576], ["Si", 0.5, 0.5, 0.3576], ["Si", 0.6667, 0.8333, 0.3576], ["Si", 0.5, 1.0, 0.3576], ["Si", 0.6667, 0.3333, 0.3576], ["Si", 0.8333, 0.6667, 0.3576], ["Si", 0.8333, 0.1667, 0.3576], ["C", 0.1667, 0.6667, 0.3446], ["C", 0.3333, 0.0, 0.3446], ["C", 0.1667, 0.1667, 0.3446], ["C", 0.3333, 0.5, 0.3446], ["C", 0.5, 0.8333, 0.3446], ["C", 0.5, 0.3333, 0.3446], ["C", 0.6667, 0.6667, 0.3446], ["C", 0.8333, 0.0, 0.3446], ["C", 0.6667, 0.1667, 0.3446], ["C", 0.8333, 0.5, 0.3446], ["C", 0.0, 0.8333, 0.3446], ["C", 0.0, 0.3333, 0.3446], ["H", 0.1667, 0.6667, 0.3226], ["H", 0.3333, 0.0, 0.3226], ["H", 0.1667, 0.1667, 0.3226], ["H", 0.3333, 0.5, 0.3226], ["H", 0.5, 0.8333, 0.3226], ["H", 0.5, 0.3333, 0.3226], ["H", 0.6667, 0.6667, 0.3226], ["H", 0.8333, 0.0, 0.3226], ["H", 0.6667, 0.1667, 0.3226], ["H", 0.8333, 0.5, 0.3226], ["H", 0.0, 0.8333, 0.3226], ["H", 0.0, 0.3333, 0.3226], ["Si", 0.9968, 0.4984, 0.9985], ["Si", 0.1684, 0.8342, 0.009], ["Si", 0.0007, 0.0035, 0.0], ["Si", 0.1682, 0.3347, 0.999], ["Si", 0.3402, 0.6688, 0.0011], ["Si", 0.3315, 0.167, 0.9995], ["Si", 0.5035, 0.5019, 0.9986], ["Si", 0.6682, 0.8361, 0.9987], ["Si", 0.5, 0.0036, 0.0002], ["Si", 0.6646, 0.3353, 0.999], ["Si", 0.8421, 0.6694, 0.9986], ["Si", 0.8311, 0.169, 0.9984], ["C", 0.1674, 0.6652, 0.0125], ["C", 0.3341, 0.0026, 0.0139], ["C", 0.1668, 0.169, 0.0129], ["C", 0.3352, 0.5, 0.0126], ["C", 0.5027, 0.8369, 0.0132], ["C", 0.4986, 0.3336, 0.0125], ["C", 0.6714, 0.6692, 0.0114], ["C", 0.8335, 0.0026, 0.0122], ["C", 0.6668, 0.1693, 0.0125], ["C", 0.8343, 0.5009, 0.0125], ["C", 0.0023, 0.837, 0.0137], ["C", 0.0009, 0.3344, 0.0118], ["Si", 0.1663, 0.6652, 0.0527], ["Si", 0.3342, 0.0014, 0.0531], ["Si", 0.1667, 0.168, 0.0517], ["Si", 0.334, 0.4993, 0.0516], ["Si", 0.5015, 0.8342, 0.0518], ["Si", 0.4996, 0.3337, 0.0514], ["Si", 0.6672, 0.6664, 0.051], ["Si", 0.833, 0.0009, 0.0513], ["Si", 0.6673, 0.1671, 0.0514], ["Si", 0.8327, 0.4993, 0.0513], ["Si", 0.9994, 0.834, 0.053], ["Si", 0.9995, 0.3328, 0.0512], ["C", 0.1667, 0.5, 0.0648], ["C", 0.3333, 0.8333, 0.0648], ["C", 0.1667, 1.0, 0.0648], ["C", 0.3333, 0.3333, 0.0648], ["C", 0.5, 0.6667, 0.0648], ["C", 0.5, 0.1667, 0.0648], ["C", 0.6667, 0.5, 0.0648], ["C", 0.8333, 0.8333, 0.0648], ["C", 0.6667, 1.0, 0.0648], ["C", 0.8333, 0.3333, 0.0648], ["C", 0.0, 0.6667, 0.0648], ["C", 0.0, 0.1667, 0.0648], ["Si", 0.1667, 0.5, 0.1039], ["Si", 0.3333, 0.8333, 0.1039], ["Si", 0.1667, 1.0, 0.1039], ["Si", 0.3333, 0.3333, 0.1039], ["Si", 0.5, 0.6667, 0.1039], ["Si", 0.5, 0.1667, 0.1039], ["Si", 0.6667, 0.5, 0.1039], ["Si", 0.8333, 0.8333, 0.1039], ["Si", 0.6667, 1.0, 0.1039], ["Si", 0.8333, 0.3333, 0.1039], ["Si", 0.0, 0.6667, 0.1039], ["Si", 0.0, 0.1667, 0.1039], ["C", 0.1667, 0.6667, 0.1169], ["C", 0.3333, 0.0, 0.1169], ["C", 0.1667, 0.1667, 0.1169], ["C", 0.3333, 0.5, 0.1169], ["C", 0.5, 0.8333, 0.1169], ["C", 0.5, 0.3333, 0.1169], ["C", 0.6667, 0.6667, 0.1169], ["C", 0.8333, 0.0, 0.1169], ["C", 0.6667, 0.1667, 0.1169], ["C", 0.8333, 0.5, 0.1169], ["C", 0.0, 0.8333, 0.1169], ["C", 0.0, 0.3333, 0.1169], ["Si", 0.1667, 0.6667, 0.1559], ["Si", 0.3333, 0.0, 0.1559], ["Si", 0.1667, 0.1667, 0.1559], ["Si", 0.3333, 0.5, 0.1559], ["Si", 0.5, 0.8333, 0.1559], ["Si", 0.5, 0.3333, 0.1559], ["Si", 0.6667, 0.6667, 0.1559], ["Si", 0.8333, 0.0, 0.1559], ["Si", 0.6667, 0.1667, 0.1559], ["Si", 0.8333, 0.5, 0.1559], ["Si", 0.0, 0.8333, 0.1559], ["Si", 0.0, 0.3333, 0.1559], ["C", 1.0, 0.5, 0.1687], ["C", 0.1667, 0.8333, 0.1687], ["C", 0.0, 0.0, 0.1687], ["C", 0.1667, 0.3333, 0.1687], ["C", 0.3333, 0.6667, 0.1687], ["C", 0.3333, 0.1667, 0.1687], ["C", 0.5, 0.5, 0.1687], ["C", 0.6667, 0.8333, 0.1687], ["C", 0.5, 1.0, 0.1687], ["C", 0.6667, 0.3333, 0.1687], ["C", 0.8333, 0.6667, 0.1687], ["C", 0.8333, 0.1667, 0.1687], ["Si", 1.0, 0.5, 0.2078], ["Si", 0.1667, 0.8333, 0.2078], ["Si", 0.0, 0.0, 0.2078], ["Si", 0.1667, 0.3333, 0.2078], ["Si", 0.3333, 0.6667, 0.2078], ["Si", 0.3333, 0.1667, 0.2078], ["Si", 0.5, 0.5, 0.2078], ["Si", 0.6667, 0.8333, 0.2078], ["Si", 0.5, 1.0, 0.2078], ["Si", 0.6667, 0.3333, 0.2078], ["Si", 0.8333, 0.6667, 0.2078], ["Si", 0.8333, 0.1667, 0.2078], ["C", 0.1667, 0.6667, 0.2208], ["C", 0.3333, 0.0, 0.2208], ["C", 0.1667, 0.1667, 0.2208], ["C", 0.3333, 0.5, 0.2208], ["C", 0.5, 0.8333, 0.2208], ["C", 0.5, 0.3333, 0.2208], ["C", 0.6667, 0.6667, 0.2208], ["C", 0.8333, 0.0, 0.2208], ["C", 0.6667, 0.1667, 0.2208], ["C", 0.8333, 0.5, 0.2208], ["C", 0.0, 0.8333, 0.2208], ["C", 0.0, 0.3333, 0.2208], ["H", 0.1667, 0.6667, 0.2429], ["H", 0.3333, 0.0, 0.2429], ["H", 0.1667, 0.1667, 0.2429], ["H", 0.3333, 0.5, 0.2429], ["H", 0.5, 0.8333, 0.2429], ["H", 0.5, 0.3333, 0.2429], ["H", 0.6667, 0.6667, 0.2429], ["H", 0.8333, 0.0, 0.2429], ["H", 0.6667, 0.1667, 0.2429], ["H", 0.8333, 0.5, 0.2429], ["H", 0.0, 0.8333, 0.2429], ["H", 0.0, 0.3333, 0.2429], ["O", 0.9988, 0.3492, 0.9146], ["Y", 0.8515, 0.9797, 0.629], ["O", 0.439, 0.2656, 0.7216], ["O", 0.6569, 0.5972, 0.8542], ["O", 0.3378, 0.1591, 0.5979], ["O", 0.0293, 0.653, 0.8084], ["O", 0.6867, 0.186, 0.8302], ["Sr", 0.3302, 0.0268, 0.7416], ["O", 0.4889, 0.9792, 0.6005], ["O", 0.1719, 0.141, 0.9144], ["O", 0.6615, 0.3318, 0.6], ["O", 0.9378, 0.8594, 0.8398], ["O", 0.2024, 0.6706, 0.7442], ["O", 0.087, 0.8381, 0.886], ["Y", 0.7698, 0.2674, 0.628], ["Y", 0.5616, 0.9742, 0.8071], ["Y", 0.7927, 0.3457, 0.9332], ["Y", 0.9721, 0.1337, 0.9373], ["Y", 0.08, 0.3992, 0.8727], ["O", 0.6224, 0.516, 0.683], ["O", 0.5033, 0.5006, 0.9648], ["O", 0.3369, 0.4865, 0.9076], ["Sr", 0.1423, 0.906, 0.9405], ["O", 0.008, 0.0047, 0.5999], ["O", 0.423, 0.5639, 0.7344], ["Sr", 0.6051, 0.5051, 0.7455], ["O", 0.7727, 0.5163, 0.9052], ["Y", 0.7565, 0.1692, 0.7509], ["O", 0.7088, 0.2169, 0.7067], ["O", 0.8802, 0.6923, 0.9662], ["Y", 0.4912, 0.8568, 0.941], ["O", 0.9214, 0.4635, 0.654], ["O", 0.8591, 0.7296, 0.7258], ["O", 0.2605, 0.7607, 0.9238], ["Y", 0.3245, 0.3229, 0.6221], ["Sr", 0.6423, 0.3199, 0.8677], ["O", 0.158, 0.471, 0.6804], ["O", 0.8588, 0.1442, 0.6595], ["Y", 0.6283, 0.9958, 0.6866], ["O", 0.9177, 0.4636, 0.8573], ["Sr", 0.9695, 0.6414, 0.7594], ["O", 0.9971, 0.504, 0.6005], ["O", 0.2741, 0.6089, 0.8575], ["O", 0.5226, 0.0199, 0.7638], ["Y", 0.7212, 0.7627, 0.821], ["Y", 0.9991, 0.6949, 0.6274], ["O", 0.0023, 0.1863, 0.8609], ["Y", 0.4555, 0.781, 0.7453], ["Y", 0.7586, 0.7518, 0.69], ["O", 0.3181, 0.152, 0.9662], ["Sr", 0.1915, 0.7024, 0.694], ["O", 0.3618, 0.2117, 0.6567], ["O", 0.5648, 0.1112, 0.6537], ["O", 0.8982, 0.8022, 0.6531], ["O", 0.2513, 0.7644, 0.6454], ["Y", 0.1596, 0.5091, 0.6321], ["O", 0.6627, 0.8231, 0.6006], ["O", 0.5363, 0.8238, 0.8984], ["Sr", 0.3557, 0.4323, 0.6912], ["O", 0.8357, 0.6644, 0.5987], ["Y", 0.8877, 0.3836, 0.8128], ["O", 0.9719, 0.2456, 0.7308], ["O", 0.8309, 0.1754, 0.9644], ["Y", 0.8915, 0.6504, 0.8705], ["Y", 0.0402, 0.0203, 0.8787], ["O", 0.828, 0.1475, 0.6003], ["O", 0.1729, 0.3343, 0.9641], ["O", 0.48, 0.0046, 0.9673], ["Y", 0.11, 0.8787, 0.8121], ["O", 0.4907, 0.4801, 0.5967], ["Sr", 0.7325, 0.0424, 0.8748], ["O", 0.6516, 0.1792, 0.9026], ["O", 0.4364, 0.7363, 0.7896], ["O", 0.7662, 0.0018, 0.7818], ["O", 0.5945, 0.8421, 0.841], ["O", 0.0865, 0.9293, 0.7701], ["Y", 0.8621, 0.8983, 0.7558], ["O", 0.3152, 0.6484, 0.5979], ["Y", 0.3456, 0.324, 0.9384], ["Y", 0.3526, 0.0215, 0.6291], ["O", 0.1561, 0.3393, 0.6006], ["O", 0.6608, 0.8389, 0.9651], ["O", 0.0027, 0.4999, 0.9649], ["O", 0.8659, 0.9545, 0.9063], ["O", 0.3794, 0.536, 0.6433], ["Y", 0.2457, 0.6547, 0.8144], ["O", 0.7021, 0.8946, 0.7206], ["O", 0.1677, 0.8455, 0.5996], ["O", 0.3169, 0.8964, 0.8245], ["O", 0.6621, 0.3417, 0.9659], ["O", 0.0021, 0.9998, 0.9666], ["Y", 0.1828, 0.5379, 0.9376], ["O", 0.6439, 0.8355, 0.6582], ["O", 0.7531, 0.7016, 0.78], ["O", 0.3465, 0.6686, 0.9677], ["Sr", 0.7152, 0.6849, 0.9358], ["Y", 0.5534, 0.2782, 0.6852], ["Y", 0.4699, 0.788, 0.6268], ["O", 0.8162, 0.3769, 0.7702], ["Sr", 0.6482, 0.6051, 0.6316], ["O", 0.4196, 0.8972, 0.7074], ["Y", 0.9394, 0.3131, 0.6899], ["Sr", 0.32, 0.8483, 0.8778], ["O", 0.1021, 0.4265, 0.8042], ["Y", 0.4802, 0.6413, 0.8743], ["Sr", 0.1728, 0.4313, 0.7562]]}, "definitions": "The barrier for holes is the channel's valence edge less the insulator's, and that for electrons is the insulator's conduction edge less the channel's. By our own rule, the glass's valence edge passes over one filled level for every 20 anions, which in oxides usually puts it 0.2 to 0.7 eV under the highest, and with nitrogen can put it further. Its conduction edge passes over up to as many empty levels that are spread over fewer than ten atoms.", "run_times": ["r²SCAN and HSE06 on the channel's crystal (8 atoms): 8 s on 16 vCPUs (Intel Xeon).", "melt, quench and vibrations of the glass with PET-MAD, 6 runs (101 atoms): 2,363 to 3,747 s each on 4 vCPUs (AMD EPYC).", "r²SCAN relaxation of the glass in the DFT code, 6 runs (101 atoms): 216 to 734 s each on 16 vCPUs (Intel Xeon).", "levels of the glass in the DFT code, once with HSE06 and twice with dielectric-dependent PBE0, 6 runs (101 atoms): 351 to 539 s each on 16 vCPUs (Intel Xeon).", "melt and quench of the insulator on the channel with PET-MAD, 10 runs (274 atoms): 1,150 to 2,114 s each on 16 vCPUs (AMD EPYC, Intel Xeon).", "r²SCAN relaxation of the stack in the DFT code, 10 runs (370 atoms): 335 to 698 s each on 16 vCPUs (Intel Xeon)."]}